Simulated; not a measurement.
{"formula": "Ca5V3O12F", "space_group": "P-1", "property": "dielectric response", "method": {"name": "r²SCAN perturbation theory, at 0 K", "program": "dft", "known_error": "In our tests against measurements, in r²SCAN, electronic permittivities under 5, in transition metals' compounds, were typically 10% off (4 crystals), and static ones under 20 were 4% off (85, mostly measured at room temperature)."}, "notes": ["The indices and the reflectance, at normal incidence, hold well below the gap and above the vibrations, and the polarisability is by Clausius and Mossotti's relation. A single permittivity is a mean over directions, and the single index and the reflectance follow from the mean electronic permittivity. The principal indices are listed lowest first, and the birefringence is their spread.", "Tensors have x along a and y in the plane of a and b, and a Born tensor is that of the atom at its site's listed position, with a row for each direction of the field. An element's sites are numbered in the structure's order.", "The listed frequencies are harmonic, at Γ and transverse, with each degenerate set given once. Stability away from Γ wasn't calculated.", "The remaining notes are on the crystal's structure and ground state.", "In our tests on thirteen oxides of pentavalent V, the gap in r²SCAN was from 13% narrower than the measured one to 30% wider, and more often wider."], "structure": {"cell": {"a": 6.992, "b": 9.619, "c": 9.676, "alpha": 119.82, "beta": 91.01, "gamma": 90.43}, "sites": [["Ca", "2i", 0.0029, 0.1609, 0.3061], ["Ca", "2i", 0.2393, 0.7348, 0.0028], ["Ca", "2i", 0.2502, 0.2591, 0.7564], ["Ca", "2i", 0.2613, 0.4971, 0.2436], ["Ca", "2i", 0.4981, 0.1613, 0.3474], ["V", "2i", 0.2386, 0.524, 0.6322], ["V", "2i", 0.2417, 0.8692, 0.3961], ["V", "2i", 0.2705, 0.1018, 0.9727], ["O", "2i", 0.0413, 0.6038, 0.7451], ["O", "2i", 0.0631, 0.1502, 0.9153], ["O", "2i", 0.0732, 0.7233, 0.2985], ["O", "2i", 0.2131, 0.9703, 0.5997], ["O", "2i", 0.2219, 0.3216, 0.5118], ["O", "2i", 0.2453, 0.9879, 0.3118], ["O", "2i", 0.2792, 0.1924, 0.176], ["O", "2i", 0.2749, 0.8955, 0.8746], ["O", "2i", 0.2748, 0.6247, 0.529], ["O", "2i", 0.4157, 0.5618, 0.7686], ["O", "2i", 0.4474, 0.1696, 0.9018], ["O", "2i", 0.452, 0.7714, 0.3664], ["F", "2i", 0.2462, 0.4919, 1.0016]], "relaxed_in": "r²SCAN", "starting_structure": "a measured one from the Crystallography Open Database"}, "values": {"static_permittivity": 11.2, "electronic_permittivity": 3.38, "ionic_permittivity": 7.82, "refractive_index": 1.84, "principal_refractive_indices": [1.826, 1.843, 1.85], "birefringence": 0.024, "reflectance_below_the_gap": 0.087, "electronic_polarisability_Å3_per_formula_unit": 29.8, "static_permittivity_tensor": [[8.61, 0.1, -0.83], [0.1, 12.5, 0.1], [-0.83, 0.1, 12.4]], "electronic_permittivity_tensor": [[3.35, -0.02, 0.01], [-0.02, 3.39, -0.01], [0.01, -0.01, 3.41]], "born_charges_e": [{"site": "Ca1", "mean": 2.55, "tensor": [[2.58, 0.01, 0.17], [0.08, 2.55, 0.29], [0.05, -0.23, 2.51]]}, {"site": "Ca2", "mean": 2.61, "tensor": [[2.56, -0.05, 0], [0.08, 2.44, -0.1], [-0.1, 0.09, 2.84]]}, {"site": "Ca3", "mean": 2.59, "tensor": [[2.55, -0.1, -0.14], [-0.05, 2.74, -0.25], [0.11, -0.07, 2.47]]}, {"site": "Ca4", "mean": 2.6, "tensor": [[2.62, 0.08, -0.12], [-0.17, 2.67, 0.04], [-0.06, 0.3, 2.51]]}, {"site": "Ca5", "mean": 2.54, "tensor": [[2.59, 0.02, 0.19], [0.13, 2.48, 0.21], [0.04, -0.35, 2.57]]}, {"site": "V1", "mean": 3.39, "tensor": [[3.14, -0.16, 0.03], [-0.11, 3.71, 0.3], [0.01, 0.41, 3.32]]}, {"site": "V2", "mean": 3.4, "tensor": [[3.25, -0.02, 0.17], [-0.1, 3.66, -0.47], [0.12, -0.33, 3.29]]}, {"site": "V3", "mean": 3.37, "tensor": [[3.28, 0.01, -0.02], [-0.06, 2.92, -0.08], [0.04, 0.03, 3.89]]}, {"site": "O1", "mean": -1.78, "tensor": [[-2.54, 0.08, 0.86], [0.14, -1.18, -0.27], [0.76, -0.28, -1.61]]}, {"site": "O2", "mean": -1.73, "tensor": [[-2.63, 0.8, -0.32], [0.69, -1.25, 0.25], [-0.34, 0.22, -1.3]]}, {"site": "O3", "mean": -1.75, "tensor": [[-2.24, -0.63, -0.78], [-0.5, -1.72, -0.4], [-0.65, -0.47, -1.27]]}, {"site": "O4", "mean": -1.77, "tensor": [[-1.12, -0.03, 0.29], [0.01, -1.21, 0.15], [0.22, 0.13, -2.99]]}, {"site": "O5", "mean": -1.94, "tensor": [[-1.23, -0.02, -0.13], [-0.09, -2.59, -1.21], [-0.11, -1.14, -2.0]]}, {"site": "O6", "mean": -1.98, "tensor": [[-1.31, -0.03, -0.05], [-0.08, -3.19, 0.87], [0.07, 0.91, -1.45]]}, {"site": "O7", "mean": -1.98, "tensor": [[-1.28, 0.06, -0.03], [0.08, -1.14, 0.22], [0.01, 0.26, -3.52]]}, {"site": "O8", "mean": -1.73, "tensor": [[-1.09, 0.08, 0.01], [-0.03, -2.45, -0.79], [-0.09, -0.78, -1.66]]}, {"site": "O9", "mean": -1.78, "tensor": [[-1.09, -0.31, 0.1], [-0.37, -2.65, 0.73], [0.14, 0.73, -1.59]]}, {"site": "O10", "mean": -1.75, "tensor": [[-2.32, 0.4, -0.89], [0.35, -1.06, 0.07], [-0.77, 0.02, -1.86]]}, {"site": "O11", "mean": -1.76, "tensor": [[-2.34, -0.91, 0.35], [-0.72, -1.55, 0.5], [0.3, 0.44, -1.39]]}, {"site": "O12", "mean": -1.76, "tensor": [[-2.67, 0.7, 0.36], [0.7, -1.55, 0.01], [0.24, 0.01, -1.05]]}, {"site": "F", "mean": -1.35, "tensor": [[-0.73, 0.02, -0.05], [0.03, -1.64, -0.08], [0.02, 0.09, -1.7]]}], "infrared_active_frequencies_cm-1": [72, 85, 94, 115, 123, 128, 131, 143, 150, 161, 166, 176, 178, 181, 184, 192, 197, 201, 206, 215, 221, 224, 234, 235, 238, 243, 255, 274, 276, 282, 288, 295, 297, 329, 340, 349, 359, 366, 373, 378, 387, 398, 401, 405, 414, 415, 433, 453, 809, 814, 819, 824, 847, 855, 862, 868, 885, 894, 895, 931], "permittivity_that_each_adds": [0.67, 0.28, 0.46, 0.14, 0.26, 0.06, 0.03, 0.12, 0.21, 0.13, 0.05, 0.4, 0.22, 0.1, 0.31, 0.13, 0.46, 0.12, 0.38, 0.18, 0.21, 0.49, 0.11, 0.04, 0.05, 0.09, 0.4, 0.03, 0.16, 0.0, 0.23, 0.04, 0.12, 0.06, 0.0, 0.01, 0.02, 0.01, 0.0, 0.05, 0.01, 0.0, 0.0, 0.0, 0.03, 0.03, 0.09, 0.0, 0.22, 0.25, 0.04, 0.25, 0.01, 0.0, 0.01, 0.0, 0.0, 0.02, 0.01, 0.0], "other_optical_frequencies_cm-1": [45, 57, 84, 101, 106, 109, 111, 120, 127, 133, 139, 142, 153, 154, 162, 173, 178, 179, 194, 197, 201, 209, 211, 212, 220, 225, 232, 241, 249, 257, 271, 271, 279, 287, 293, 297, 344, 351, 352, 356, 359, 366, 393, 399, 407, 414, 417, 428, 435, 449, 455, 809, 813, 821, 832, 842, 843, 850, 870, 882, 886, 887, 892], "highest_polar_longitudinal_frequency_cm-1": 937}, "ground_state": {"method": "r²SCAN", "program": "dft", "energy_above_hull_meV_per_atom": 0, "magnetic_order": "none"}, "notes_on_the_results": {"notes": ["Of the 7.82 that the ions add to the mean permittivity, 0.67 comes from the vibration at 72 cm⁻¹ (kinetic energy 46% O, 35% Ca and 10% V). The polar vibrations' mean frequency, weighted by what each adds and taken over inverse squares, is 145 cm⁻¹.", "The lowest optical vibration's kinetic energy is 59% O and 30% Ca, and the highest one's 69% O and 30% V.", "The structure's symmetry forbids piezoelectricity."]}, "run_times": {"this_property": ["r²SCAN DFPT Γ-point phonons, permittivity and Born charges with their ground state (42 atoms, 24 k-points, further k-points of its own for the field's response): 3.0 min on 16 vCPUs (AMD EPYC)."]}}